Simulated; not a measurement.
{"formula": "La3Zn2In", "space_group": "P4/mmm", "property": "phonon-limited electrical resistivity", "method": {"name": "An attempt at harmonic phonons and their coupling to the electrons by linear response in r²SCAN, without spin–orbit coupling, and then at the Boltzmann equation, whose result our own script scales to the converged plasma energy", "program": "dft", "known_error": "In our tests, several metals that have been made had an imaginary phonon in PBEsol, and of the 48 that didn't, three had one in r²SCAN."}, "notes": ["The DFT code relaxed the crystal again in r²SCAN, where its volume is the same. Linear response gave its harmonic phonons and their coupling to the electrons, on a mesh that stands for a supercell 11 Å wide. The electrons' smearing of 0.4 eV, with which the phonons were calculated, can hide a weak charge-density wave. For the sums over the Fermi surface, the phonons and their coupling were interpolated onto a much denser mesh.", "Spin fluctuations are left out, and if they are strong here they would add to the resistivity."], "caution": "The crystal's structure or ground state is in some doubt; see the notes after the results.", "structure": {"cell": {"a": 3.771, "c": 11.781}, "sites": [["La", "1a", 0, 0, 0], ["La", "2g", 0, 0, 0.3149], ["Zn", "2h", 0.5, 0.5, 0.1542], ["In", "1d", 0.5, 0.5, 0.5]], "relaxed_in": "r²SCAN", "starting_structure": "a calculated one from the Alexandria database"}, "values": {"resistivity_300K_microohm_cm": null}, "ground_state": {"method": "r²SCAN", "program": "dft", "energy_above_hull_meV_per_atom": 21, "magnetic_order": "ferromagnetic", "kind_of_order_is_decided_in_this_method": false}, "notes_on_the_results": {"notes": ["No value is given. The ground state has moments, which a run in PBEsol didn't keep, and this calculation is of the crystal without them.", "In r²SCAN it has an imaginary harmonic phonon, of 2.5i meV at q = (0.5, 0.5, 0) in the reciprocal axes of the cell that is given. The crystal may distort, or be held by its atoms' own motion, or the functional may be wrong. A mode this small can also come from too few k-points. Over the two modes of that frequency, Zn has 56% of the atoms' mean square displacement, La 28% and In 17%. That displacement is 100% in the plane of a and b. Of the mean square motion between Zn and its nearest neighbours (La), 4% is along the bonds and the rest across them. There were 2 runs, in which the phonons' mesh, the k-points and the Fermi surface's mesh stood for supercells of the following widths. At 11, 34 and 91 Å, some phonons came out imaginary between the calculated wavevectors, and λ was 0.94. At 15, 30 and 121 Å, a calculated phonon was imaginary, at 2.5i meV. The last run that gave numbers is the one at 11, 34 and 91 Å. The run's numbers follow all the same. They may be far off.", "By the Boltzmann equation, phonons give a perfect crystal 79.1 μΩ cm at 300 K, as the inverse of its mean conductivity. It is 84.0 in the plane of a and b, and 70.8 along c.", "Carriers, in r²SCAN: a plasma energy of 3.58 eV, 0.96 states per eV per atom at the Fermi level, and a root mean square speed of 0.38 × 10⁶ m/s. The plasma energy is a root mean square over directions. It is 3.39 in the plane of a and b, and 3.91 along c.", "Scattering: λ = 0.94, and λ_tr = 0.94 with each collision counted by how much it turns the current. Half of λ_tr comes from phonons under 7.6 meV. The lifetime, by Drude's formula, is 4.84 fs.", "In μΩ cm, the resistivity is 1207 λ_tr over the square of the plasma energy in eV, times 0.99 for how fully 300 K excites the phonons, and times 0.91 for the rest: the current favours the states that scatter least, and the bands change within kT of the Fermi level. With only the temperature and the phonons' excitation changed, as in Ziman's formula, it rises by 0.341% per K at 300 K, and falls to 17.5 μΩ cm at 77 K, where that formula errs high. Half of the resistivity at 77 K comes from phonons under 6.6 meV.", "The mean free path, weighted by the current, is 3.50 nm. A square wire 8 nm wide along c, the best of three directions at right angles, would have 89.1 μΩ cm, if its walls scatter every electron diffusely. Wires in other directions may differ: in our two tests on cubic metals, they gave up to 7% more in NiAl, and about twice as much in ReO₃.", "By Drude's formula, the resistivity is scaled from the plasma energy on the Fermi surface's mesh to the converged one. The mean free path isn't scaled, and its change with the mesh isn't given. With an eighth of the points on the mesh for the Fermi surface, the resistivity comes out 1% lower, and changes by up to 2% along single directions, and the wire's differs by 1%. The full mesh's density of states is within 3% of the converged one. These numbers are from the run at 11, 34 and 91 Å. The phonons were calculated directly at none of the wavevectors that would double the primitive cell, so an instability there could be missed. The usual correction of the interpolated phonons, from a finer mesh of k-points, couldn't be had, so they are interpolated plainly, which can put λ a fifth or more off.", "The remaining notes are on the crystal's structure and ground state.", "The magnetic order is undecided, since the lowest states are too close to rank with confidence. DFT often gives a metal weak moments that the real one lacks, so this one's may not be real."]}, "run_times": {"this_property": ["r²SCAN single point, 2 runs (6 atoms): 8 s (50 k-points) and 24 s (588 k-points) on 4 vCPUs (Intel Xeon).", "r²SCAN relaxation (6 atoms, 256 k-points, 2 steps): 18 s on 4 vCPUs (Intel Xeon).", "r²SCAN DFPT electron–phonon coupling with its ground state, Boltzmann resistivity and Eliashberg equations (6 atoms, 243 k-points, 9-point q-mesh, 4,608-point fine k- and q-mesh): 74 min on 16 vCPUs (Intel Xeon).", "r²SCAN DFPT electron–phonon coupling with its ground state, Boltzmann resistivity and Eliashberg equations, stopped early after an imaginary phonon (6 atoms, 128 k-points, 16-point q-mesh): 4.5 min on 16 vCPUs (Intel Xeon).", "Together these used 21 vCPU-hours."]}}